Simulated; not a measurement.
{"formula": "Ti9NbAl2", "space_group": "P4/mmm", "property": "relaxed structure and formation energy", "method": {"name": "r²SCAN", "program": "dft", "known_error": "On alloys and other crystals with few anions or none in our tests, it missed measured formation enthalpies by 0.05 eV per atom and volumes by 1.5% on average. Its competing phases and elements may have used any of our builds. Put on one zero, their energies agreed within 0.13 meV per atom in nine of ten, but about one magnetic run in fifty ended in another state."}, "notes": ["A learned potential took the relaxation's first steps, and DFT finished it. No distortion of lower symmetry was looked for, except any that an order of spins or orbitals brings, so the crystal may be unstable against one.", "The hull is built from a list of measured and predicted phases of these elements, in the same method. Most of those were relaxed by a learned potential and then loosely by DFT, which in a few left the potential's cell as it was.", "In our tests the cohesive energies of 22 transition metals missed by 0.4 eV per atom on average, and a compound carries its elements' errors in proportion.", "The states at the Fermi level are averaged over about 0.1 eV.", "A label such as Ti1 counts that element's sites, in the structure's order.", "The formation energy is relative to ω-Ti (lower in r²SCAN than its usual form), bcc Nb and fcc Al.", "Our list of phases has no other structure of this formula, so none was compared."], "caution": "Some of these results are doubtful; see the notes after them.", "structure": {"cell": {"a": 4.054, "c": 12.332}, "sites": [["Ti", "1a", 0, 0, 0], ["Ti", "2e", 0, 0.5, 0.5], ["Ti", "2g", 0, 0, 0.3379], ["Ti", "4i", 0, 0.5, 0.172], ["Nb", "1c", 0.5, 0.5, 0], ["Al", "2h", 0.5, 0.5, 0.3351]], "relaxed_in": "r²SCAN", "before_relaxation": {"source": "a calculated one from the Alexandria database", "space_group": "P4/mmm", "cell": {"a": 4.041, "c": 12.422}, "sites": [["Ti", "1a", 0, 0, 0], ["Ti", "2e", 0, 0.5, 0.5], ["Ti", "2g", 0, 0, 0.3379], ["Ti", "4i", 0, 0.5, 0.1727], ["Nb", "1c", 0.5, 0.5, 0], ["Al", "2h", 0.5, 0.5, 0.3358]]}}, "values": {"formation_energy_eV_per_atom": -0.136, "energy_above_hull_meV_per_atom": 63, "cohesive_energy_eV_per_atom": 4.78, "band_gap_eV": 0.0, "states_at_fermi_level_per_eV_per_atom": 1.14, "unenhanced_sommerfeld_coefficient_mJ_per_K2_per_mol_of_atoms": 2.69, "density_g_per_cm3": 4.73, "volume_Å3_per_atom": 16.89, "magnetic_order": "antiferromagnetic", "kind_of_order_is_decided_in_this_method": true, "net_moment_μB_per_formula_unit": 0.0, "dimensions_of_bonding": 3, "is_polar": false, "nearest_neighbours_Å": {"Ti–Ti": 2.85, "Ti–Al": 2.86, "Ti–Nb": 2.87}, "neighbours": {"Ti1": "4 Nb at 2.87 Å and 8 Ti at 2.93 Å [cuboctahedron]", "Ti2": "8 Ti (4 at 2.85 and 4 at 2.87 Å) and 4 Al at 2.87 Å [cuboctahedron]", "Ti3": "8 Ti (4 at 2.85 and 4 at 2.88 Å) and 4 Al at 2.87 Å [cuboctahedron]", "Ti4": "2 Al at 2.86 Å, 8 Ti (4 at 2.87, 2 at 2.88 and 2 at 2.93 Å) and 2 Nb at 2.93 Å [cuboctahedron]", "Nb": "12 Ti (4 at 2.87 and 8 at 2.93 Å) [cuboctahedron]", "Al": "12 Ti (4 at 2.86 and 8 at 2.87 Å) [cuboctahedron]"}, "lowest_mixture_of_other_formulas": [{"formula": "Ti3Al", "space_group": "P6_3/mmc", "share_of_atoms": 0.333, "formation_energy_eV_per_atom": -0.296, "structure_is_from": "the Materials Project"}, {"formula": "Ti2NbAl", "space_group": "Cmcm", "share_of_atoms": 0.333, "formation_energy_eV_per_atom": -0.3, "structure_is_from": "the Materials Project"}, {"formula": "Ti", "share_of_atoms": 0.333}], "energy_above_that_mixture_meV_per_atom": 63}, "notes_on_the_results": {"notes": ["DFT often gives a metal weak moments that the real one lacks, so this one's may not be real."]}, "run_times": {"relaxation_and_ground_state": ["The learned potential PET-MAD, first guess at the structure, which DFT may not use (12 atoms): 13 s on 4 vCPUs (AMD EPYC).", "r²SCAN single point, 13 runs (12 atoms): from 13 s (256 k-points, light settings) to 59 s (256 k-points, spin-polarised, light settings) on 4 vCPUs, summing to 6.9 min.", "r²SCAN single point, 4 runs (12 atoms, spin-polarised): from 16 s (256 k-points, light settings) to 60 s (432 k-points) on 16 vCPUs, summing to 2.6 min.", "r²SCAN relaxation, 2 runs (12 atoms, 243 k-points): 12 s (6 steps) and 23 s (spin-polarised, 4 steps) on 16 vCPUs (AMD EPYC).", "r²SCAN single point with band energies (12 atoms, 432 k-points, bands at 226 k-points, spin-polarised): 30 s on 16 vCPUs (AMD EPYC).", "Together these used 87 vCPU-minutes."]}}